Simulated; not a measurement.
{"formula": "RbKPuF6", "space_group": "P-31c", "property": "orbital make-up of the electronic states", "method": {"name": "r²SCAN+U (U = 1 eV on Pu), with Löwdin's projections of the states", "program": "dft", "known_error": "We haven't tested it with a U on an f shell, and without a U another choice of orbitals often changes a share by 10 to 60% of itself, and typically moves a centre by 0.1 eV, or by 0.3 for an early metal's d and 0.7 for a metal's p."}, "notes": ["The DFT code projects the states on free atoms' orbitals, made orthogonal by Löwdin's method, and our own script averages over energy, so counts and shares are approximate.", "A shell's centre is the mean energy of the middle 80% of its filled states, over all its element's atoms, and its marks are the means around their 10% and 90% points. Its count includes its share of the bonds, so a formally empty shell has one too.", "What a shell has below the lowest energy that is counted, as in the 2s bands of N, O and F, is left out, so its count can be short.", "Energies are from the valence-band top, and states are counted down to −12 eV, or −17 for Rb 4p and K 3p. A shell may have gaps between its marks, so its centre is a mean and needn't be a level. Weight in a distant band can pull a mark far out, and the centre too.", "The U lowers the filled states of the shell that it acts on and raises the empty ones, so these figures depend on its size.", "In reality the 5f states of Pu are much changed by spin–orbit coupling and by correlation, which are left out, so their figures are only a rough guide.", "The shares of the highest filled and the lowest empty state are means over any states that are degenerate with them. Those within 0.3 eV can differ, since a flatter band nearby can outweigh that state.", "The rest of the states lies in shells that aren't named, such as most elements' outer s, or in no orbital, as between the atoms. Most metals' empty p shells aren't projected on, so their neighbours' counts and shares take in part of that weight.", "The d shell of Pu is wide enough to take in part of the neighbours' states, so its weight in the filled states can be too high.", "These states are calculated without spin–orbit coupling, which would split Rb 4p.", "The remaining notes are on the crystal's structure and ground state.", "With spin–orbit coupling a gap in r²SCAN+U is usually too narrow, so it needn't be nearer the real one than the gap without.", "r²SCAN+U can choose the wrong magnetic order, or give one to a crystal that really has none."], "caution": "The crystal's structure or ground state is in some doubt; see the notes after the results.", "values": {"filled_shells": {"Rb 4p": {"electrons_per_atom": 6.0, "centre_eV": -8.38, "lower_mark_eV": -8.4, "upper_mark_eV": -8.3}, "K 3p": {"electrons_per_atom": 6.0, "centre_eV": -11.17, "lower_mark_eV": -11.2, "upper_mark_eV": -11.1}, "Pu 6d": {"electrons_per_atom": 1.1, "centre_eV": -3.61, "lower_mark_eV": -4.2, "upper_mark_eV": -3.3}, "Pu 5f": {"electrons_per_atom": 4.6, "centre_eV": -1.15, "lower_mark_eV": -3.3, "upper_mark_eV": 0.0}, "F 2p": {"electrons_per_atom": 5.6, "centre_eV": -2.96, "lower_mark_eV": -3.9, "upper_mark_eV": -2.3}}, "shares_within_0.3_eV_of_the_valence_band_top_percent": {"Pu 5f": 78, "F 2p": 20, "the rest": 2}, "shares_within_0.3_eV_of_the_conduction_band_bottom_percent": {"Pu 5f": 91, "F 2p": 7, "the rest": 2}, "shares_of_the_highest_filled_state_percent": {"Pu 5f": 79, "F 2p": 19, "the rest": 2}, "shares_of_the_lowest_empty_state_percent": {"Pu 5f": 92, "F 2p": 6, "the rest": 2}, "other_spins_edge_below_the_valence_band_top_eV": 2.15, "other_spins_edge_above_the_conduction_band_bottom_eV": 0.99, "top_and_bottom_have_opposite_spins": false}, "structure": {"cell": {"a": 6.646, "c": 10.245}, "sites": [["Rb", "2b", 0, 0, 0], ["K", "2c", "1/3", "2/3", 0.25], ["Pu", "2d", "2/3", "1/3", 0.25], ["F", "12i", 0.054, 0.3928, 0.6385]], "relaxed_in": "r²SCAN+U (U = 1 eV on Pu)", "starting_structure": "a calculated one from the Alexandria database"}, "ground_state": {"method": "r²SCAN+U", "program": "dft", "energy_above_hull_meV_per_atom": 88, "magnetic_order": "ferromagnetic", "kind_of_order_is_decided_in_this_method": false}, "notes_on_the_results": {"notes": ["The highest energy at which Rb 4p holds most of the states is −8.29 eV, and the next band begins 4.15 eV above that. The highest energy at which K 3p holds most of the states is −11.14 eV, and the next band begins 2.65 eV above that.", "The remaining notes are on the crystal's structure and ground state.", "The ground state's moments on plutonium are the spins alone, without the orbital moments that spin–orbit coupling brings. The real moments on plutonium, and their order, may be quite different, or they may vanish.", "The magnetic order is undecided, since the lowest states are too close to rank with confidence.", "An order of the f orbitals strains the crystal by up to 1.2% and shifts atoms by up to 0.04 Å, which is averaged out in the structure that is given.", "The electrons with a U may settle in several states, and this is the lowest that a search found in this cell. An order of f orbitals can distort a crystal far more here than it really does."]}, "run_times": {"this_property": ["r²SCAN+U single point with density of states (18 atoms, 75 k-points, 600-point k-mesh for the density of states, spin-polarised): 2.0 min on 16 vCPUs (Intel Xeon)."]}}